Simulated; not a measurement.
{"formula": "C19H17NS", "space_group": "P-1", "property": "relaxed structure and formation energy", "method": {"name": "r²SCAN+rVV10", "program": "dft", "known_error": "On molecular and organic crystals with hydrogen in our tests, none with a Hubbard U, it put 14 formation energies 0.1 eV per atom below their measured enthalpies, and made volumes 5% too small, on average. Its competing phases and elements may have used any of our builds. Put on one zero, their energies agreed within 0.13 meV per atom in nine of ten, but about one magnetic run in fifty ended in another state."}, "notes": ["The hull is built from a list of measured and predicted phases of these elements, in the same method. Most of those were relaxed by a learned potential and then loosely by DFT, which in a few left the potential's cell as it was.", "The formation energy leaves out zero-point energy, which matters with so much hydrogen, and in our tests those of compounds rich in N–H bonds lay 0.06 to 0.19 eV per atom below their measured enthalpies.", "The cohesive energy is relative to free atoms, and not to free molecules.", "An organic compound can lie far above the hull and still keep, since its bonds change only over high barriers.", "The groups are judged by their atoms' distances, and leave out bonds to metals.", "A label such as C1 counts that element's sites, in the structure's order.", "The formation energy is relative to graphite, H₂ molecules, N₂ molecules and orthorhombic S₈.", "Our list of phases has no other structure of this formula, so none was compared.", "In a crystal of molecules, the gap in r²SCAN+rVV10 was typically 35 to 45% narrower than by G₀W₀ in our tests."], "values": {"formation_energy_eV_per_atom": 0.011, "energy_above_hull_meV_per_atom": 176, "cohesive_energy_eV_per_atom": 5.1, "band_gap_eV": 3.5, "gap_is_direct": false, "least_direct_gap_eV": 3.54, "density_g_per_cm3": 1.38, "volume_Å3_per_atom": 9.22, "magnetic_order": "none", "covalent_groups_of_non_metals_per_formula_unit": {"C19H17NS": 1}, "dimensions_of_bonding": 0, "is_polar": false, "nearest_neighbours_Å": {"H–N": 1.01, "C–H": 1.08, "C–C": 1.39, "N–S": 1.69}, "neighbours": {"C1, C2, C3, C4, C5, C6, C7, C8, C9, C10, C12, C13, C15, C18 and C19": "1 H at 1.08 to 1.09 Å and 2 C at 1.39 to 1.40 Å (C–C–C 119 to 121°)", "C11, C14 and C16": "3 C at 1.39 to 1.53 Å", "C17": "3 C (2 at 1.52 and 1 at 1.53 Å) and 1 S at 1.89 Å", "H1, H2, H3, H4, H5, H6, H7, H8, H10, H11, H13, H14, H15, H16 and H17": "1 C at 1.08 to 1.09 Å", "H9": "1 N at 1.01 Å", "H12": "1 N at 1.02 Å, facing 1 S at 2.60 Å (N–H···S 143°)", "N": "2 H at 1.01 and 1.02 Å (112° apart) and 1 S at 1.69 Å", "S": "1 N at 1.69 Å and 1 C at 1.89 Å (N–S–C 104°)"}, "lowest_mixture_of_other_formulas": [{"formula": "CH4", "space_group": "I-43m", "share_of_atoms": 0.428, "formation_energy_eV_per_atom": -0.258, "structure_is_from": "the Materials Project"}, {"formula": "C", "share_of_atoms": 0.414}, {"formula": "(NH4)2S", "space_group": "Fm-3m", "share_of_atoms": 0.109, "formation_energy_eV_per_atom": -0.377, "structure_is_from": "OQMD"}, {"formula": "(NH4)2S5", "space_group": "P2_1/c", "share_of_atoms": 0.049, "formation_energy_eV_per_atom": -0.3, "structure_is_from": "the Materials Project"}], "energy_above_that_mixture_meV_per_atom": 176}, "structure": {"cell": {"a": 8.882, "b": 8.688, "c": 10.601, "alpha": 84.67, "beta": 73.25, "gamma": 63.49}, "sites": [["C", "2i", 0.0137, 0.1832, 0.3301], ["C", "2i", 0.0233, 0.3356, 0.2872], ["C", "2i", 0.113, 0.537, 0.7563], ["C", "2i", 0.1314, 0.84, 0.669], ["C", "2i", 0.1512, 0.7187, 0.2061], ["C", "2i", 0.1771, 0.7041, 0.3308], ["C", "2i", 0.1973, 0.0971, 0.9715], ["C", "2i", 0.235, 0.9584, 0.8921], ["C", "2i", 0.26, 0.5848, 0.1127], ["C", "2i", 0.2607, 0.5585, 0.7522], ["C", "2i", 0.2722, 0.7103, 0.7084], ["C", "2i", 0.3098, 0.174, 0.9467], ["C", "2i", 0.3093, 0.5571, 0.3622], ["C", "2i", 0.3855, 0.8945, 0.7859], ["C", "2i", 0.3925, 0.4375, 0.1441], ["C", "2i", 0.4186, 0.421, 0.2693], ["C", "2i", 0.4319, 0.7392, 0.6999], ["C", "2i", 0.4625, 0.1089, 0.8432], ["C", "2i", 0.5001, 0.9701, 0.7645], ["H", "2i", 0.0473, 0.833, 0.182], ["H", "2i", 0.1204, 0.081, 0.362], ["H", "2i", 0.0807, 0.1447, 0.0543], ["H", "2i", 0.1052, 0.4195, 0.7941], ["H", "2i", 0.1363, 0.3541, 0.2868], ["H", "2i", 0.0941, 0.8069, 0.4054], ["H", "2i", 0.1362, 0.9606, 0.6379], ["H", "2i", 0.1465, 0.899, 0.9137], ["H", "2i", 0.214, 0.3294, 0.5742], ["H", "2i", 0.2418, 0.5944, 0.0148], ["H", "2i", 0.2789, 0.2816, 1.0094], ["H", "2i", 0.3058, 0.1149, 0.5455], ["H", "2i", 0.3284, 0.5485, 0.4596], ["H", "2i", 0.3674, 0.4559, 0.7832], ["H", "2i", 0.3801, 0.0814, 0.3148], ["H", "2i", 0.4771, 0.3343, 0.0701], ["H", "2i", 0.4453, 0.8357, 0.1757], ["N", "2i", 0.305, 0.2285, 0.5115], ["S", "2i", 0.4923, 0.7833, 0.5189]], "relaxed_in": "r²SCAN+rVV10", "before_relaxation": {"source": "a measured one from the Crystallography Open Database", "space_group": "P-1", "cell": {"a": 8.992, "b": 9, "c": 10.878, "alpha": 85.22, "beta": 74.55, "gamma": 63.08}, "sites": [["C", "2i", 0.0111, 0.1791, 0.3327], ["C", "2i", 0.0193, 0.3258, 0.2917], ["C", "2i", 0.1167, 0.5506, 0.7496], ["C", "2i", 0.1314, 0.8424, 0.6672], ["C", "2i", 0.1583, 0.7009, 0.2059], ["C", "2i", 0.1884, 0.6893, 0.3243], ["C", "2i", 0.2036, 0.079, 0.9707], ["C", "2i", 0.2421, 0.9461, 0.8908], ["C", "2i", 0.2599, 0.5704, 0.118], ["C", "2i", 0.2611, 0.5707, 0.7467], ["C", "2i", 0.2716, 0.717, 0.7053], ["C", "2i", 0.3023, 0.1622, 0.9451], ["C", "2i", 0.3185, 0.5466, 0.3561], ["C", "2i", 0.3818, 0.8952, 0.7845], ["C", "2i", 0.3906, 0.4269, 0.149], ["C", "2i", 0.4216, 0.4125, 0.2686], ["C", "2i", 0.4301, 0.7439, 0.6991], ["C", "2i", 0.4426, 0.1122, 0.8419], ["C", "2i", 0.483, 0.9789, 0.7618], ["H", "2i", 0.068, 0.799, 0.185], ["H", "2i", 0.104, 0.093, 0.361], ["H", "2i", 0.108, 0.112, 0.043], ["H", "2i", 0.111, 0.451, 0.78], ["H", "2i", 0.117, 0.341, 0.292], ["H", "2i", 0.119, 0.78, 0.385], ["H", "2i", 0.134, 0.945, 0.641], ["H", "2i", 0.172, 0.89, 0.909], ["H", "2i", 0.239, 0.319, 0.557], ["H", "2i", 0.241, 0.578, 0.035], ["H", "2i", 0.274, 0.254, 0.999], ["H", "2i", 0.317, 0.136, 0.536], ["H", "2i", 0.338, 0.54, 0.439], ["H", "2i", 0.355, 0.483, 0.773], ["H", "2i", 0.419, 0.055, 0.309], ["H", "2i", 0.46, 0.337, 0.087], ["H", "2i", 0.487, 0.831, 0.175], ["N", "2i", 0.3102, 0.2302, 0.5021], ["S", "2i", 0.4887, 0.7842, 0.5254]]}}, "measured": ["Measured at 293 K: a = 8.992 Å, b = 9.000 Å, c = 10.878 Å, α = 85.22°, β = 74.55° and γ = 63.08° (Glidewell and Ferguson, Acta Crystallographica C, 1994; COD 2009925). The relaxed volume is 7.3% smaller. In the measured cell, the relaxed fractional coordinates put every atom but H within 0.18 Å of its measured place, and every H within 0.36 Å. A measured place of H is often rough, above all where it was found with X-rays, which hardly see H and put it too near the atom that it is bonded to."], "notes_on_the_results": {"notes": ["DFT reaches this structure both by itself and after a learned potential has taken the relaxation's first steps. No distortion of lower symmetry was looked for, except any that an order of spins or orbitals brings, so the crystal may be unstable against one.", "Its volume ends 7% smaller than in the measured structure from which it began. The calculation leaves out thermal and zero-point expansion.", "The strongest bonds, judged by their lengths, form separate C₁₉H₁₇NS groups, and the shortest contact between those is H–H at 2.14 Å. Between atoms other than H it is C–N at 3.39 Å.", "No moments survive from a start with parallel spins.", "The band gap is indirect, from the zone-boundary point k = (0.5, 0.5, 0) to the zone-boundary point k = (0.5, 0.5, 0.5). The least direct gap lies at a point near k = (0.45, 0.37, 0.34). Here k is in the reciprocal axes of the conventional cell."]}, "run_times": {"relaxation_and_ground_state": ["The learned potential PET-MAD, first guess at the structure, which DFT may not use (76 atoms): 43 s on 4 vCPUs (AMD EPYC).", "r²SCAN+rVV10 single point, 2 runs (76 atoms, 18 k-points, spin-polarised): 32 to 34 s each on 16 vCPUs (Intel Xeon).", "r²SCAN+rVV10 relaxation, 3 runs (76 atoms): from 16 s (12 k-points, 12 steps) to 49 s (18 k-points, 13 steps) on 16 vCPUs, summing to 1.8 min.", "r²SCAN+rVV10 single point with band energies, 3 runs (76 atoms, 18 k-points): from 19 s (bands at 30 k-points) to 55 s (bands at 98 k-points) on 16 vCPUs (Intel Xeon), summing to 1.9 min.", "Together these used 80 vCPU-minutes."]}}